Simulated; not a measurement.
{"formula": "IrSe2", "space_group": "Pnma", "property": "dielectric response", "method": {"name": "r²SCAN perturbation theory, at 0 K", "program": "our DFT code", "known_error": "In our tests against measurements, in r²SCAN, electronic permittivities over 5, in transition metals' compounds, were typically 16% too high (12 crystals), and static ones under 20 in those compounds were 13% off (10, mostly measured at room temperature)."}, "notes": ["The indices and the reflectance, at normal incidence, hold well below the gap and above the vibrations, and the polarisability is by Clausius and Mossotti's relation. A single permittivity is a mean over directions, and the single index and the reflectance follow from the mean electronic permittivity. The principal indices are listed lowest first, and the birefringence is their spread.", "Tensors have x along a and y in the plane of a and b, and a Born tensor is that of the atom at its site's listed position, with a row for each direction of the field. An element's sites are numbered in the structure's order.", "The listed frequencies are harmonic, at Γ and transverse, with each degenerate set given once. Stability away from Γ wasn't calculated.", "The values leave out spin–orbit coupling."], "caution": "Some of these results are doubtful; see the notes after them.", "values": {"static_permittivity": 19.7, "electronic_permittivity": 17.7, "ionic_permittivity": 1.93, "refractive_index": 4.21, "principal_refractive_indices": [4.023, 4.117, 4.48], "birefringence": 0.457, "reflectance_below_the_gap": 0.38, "electronic_polarisability_Å3_per_formula_unit": 12.0, "static_permittivity_tensor": [[23.0, 0, 0], [0, 17.6, 0], [0, 0, 18.3]], "electronic_permittivity_tensor": [[20.1, 0, 0], [0, 16.9, 0], [0, 0, 16.2]], "born_charges_e": [{"site": "Ir1", "mean": -1.79, "tensor": [[-2.07, 0, 0.32], [0, -1.08, 0], [0.57, 0, -2.22]]}, {"site": "Ir2", "mean": -3.01, "tensor": [[-3.33, 0, 0.25], [0, -2.45, 0], [-0.19, 0, -3.27]]}, {"site": "Se1", "mean": 0.95, "tensor": [[0.62, 0, -0.6], [0, 0.7, 0], [-0.26, 0, 1.52]]}, {"site": "Se2", "mean": 1.55, "tensor": [[1.42, 0, -0.76], [0, 1.43, 0], [-1.11, 0, 1.81]]}, {"site": "Se3", "mean": 1.88, "tensor": [[2.61, 0, -1.16], [0, 1.31, 0], [-0.44, 0, 1.71]]}, {"site": "Se4", "mean": 0.43, "tensor": [[0.74, 0, 0.36], [0, 0.1, 0], [0.74, 0, 0.44]]}], "infrared_active_frequencies_cm-1": [54, 71, 76, 95, 107, 123, 132, 159, 161, 169, 183, 198, 200, 207, 211, 223, 224, 225, 227, 238, 239, 241, 251, 252, 252, 262, 283], "permittivity_that_each_adds": [0.01, 0.0, 0.0, 0.02, 0.12, 0.05, 0.09, 0.08, 0.27, 0.18, 0.01, 0.2, 0.0, 0.12, 0.11, 0.14, 0.02, 0.0, 0.04, 0.01, 0.01, 0.15, 0.16, 0.04, 0.02, 0.07, 0.0], "other_optical_frequencies_cm-1": [34, 37, 49, 60, 77, 81, 98, 100, 108, 108, 118, 127, 140, 156, 166, 183, 183, 185, 185, 189, 197, 200, 201, 201, 208, 213, 217, 218, 221, 228, 230, 231, 234, 239, 239, 242, 242, 250, 250, 251, 261, 281], "highest_polar_longitudinal_frequency_cm-1": 283}, "structure": {"cell": {"a": 21.147, "b": 3.762, "c": 5.98}, "sites": [["Ir", "4c", 0.0764, 0.25, 0.0692], ["Ir", "4c", 0.3048, 0.25, 0.057], ["Se", "4c", 0.1223, 0.25, 0.4501], ["Se", "4c", 0.2617, 0.25, 0.6814], ["Se", "4c", 0.3614, 0.25, 0.4264], ["Se", "4c", 0.491, 0.25, 0.7236]], "relaxed_in": "r²SCAN", "starting_structure": "a measured one from the Crystallography Open Database"}, "ground_state": {"method": "r²SCAN", "program": "our DFT code", "energy_above_hull_meV_per_atom": 0, "magnetic_order": "none"}, "notes_on_the_results": {"notes": ["The k-mesh may be coarse for the vibrations. It wasn't refined further, since a small error in their forces would change the static permittivity by under 4%.", "The least direct gap is only 0.63 eV in r²SCAN, whose gaps are usually too narrow, so the electronic permittivity and the figures that grow with it may be too large. In our tests r²SCAN's ε∞ was 7% above measurement in GaAs, but 29% in Cu₂O, whose band edge has d states.", "Of the 1.93 that the ions add to the mean permittivity, 0.27 comes from the vibration at 161 cm⁻¹ (kinetic energy 55% Ir and 45% Se), 0.20 from that at 198 cm⁻¹ (86% Se and 14% Ir) and 0.18 from that at 169 cm⁻¹ (91% Se). The lowest vibration that adds 0.1 or more is at 107 cm⁻¹ (64% Ir and 36% Se), and adds 0.12. The polar vibrations' mean frequency, weighted by what each adds and taken over inverse squares, is 176 cm⁻¹. That leaves out those under 107 cm⁻¹, which together add only 0.03.", "The lowest optical vibration's kinetic energy is 55% Ir and 45% Se, and the highest one's 99% Se.", "With so narrow a gap the electronic permittivity can be far off.", "The structure's symmetry forbids piezoelectricity.", "The remaining notes are on the crystal's structure and ground state.", "Only estimates put some other structures of this formula higher, so one may still be lower. They rest partly on a stored DFT result in VASP's r²SCAN, shifted by a fit to the scale of our DFT code's r²SCAN, and partly on a structure that a learned potential relaxed, and DFT didn't.", "In r²SCAN, a gap as narrow as this crystal's is often half the real one, or less."]}, "run_times": {"this_property": ["Our DFT code, r²SCAN DFPT Γ-point phonons, permittivity and Born charges with their ground state (24 atoms, 80 k-points, further k-points of its own for the field's response): 4.8 min on 16 vCPUs (AMD EPYC)."]}}